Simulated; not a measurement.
{"formula": "LiInTeSe", "space_group": "I2_12_12_1", "property": "orbital make-up of the electronic states", "method": {"name": "r²SCAN+rVV10, with Löwdin's projections of the states", "program": "our DFT code", "known_error": "In our tests on 61 crystals, our DFT code and VASP agreed within 0.05 eV on a centre and 1 point on a share nine times in ten, but another choice of orbitals often changes a share by 10 to 60% of itself, and typically moves a centre by 0.1 eV, or by 0.3 for an early metal's d and 0.7 for a metal's p."}, "notes": ["Our DFT code projects the states on free atoms' orbitals, made orthogonal by Löwdin's method, and our own script averages over energy, so counts and shares are approximate.", "A shell's centre is the mean energy of the middle 80% of its filled states, over all its element's atoms, and its marks are the means around their 10% and 90% points. Its count includes its share of the bonds, so a formally empty shell has one too.", "Energies are from the valence-band top, and states are counted down to −17 eV. A shell may have gaps between its marks, so its centre is a mean and needn't be a level. Weight in a distant band can pull a mark far out, and the centre too.", "The shares of the highest filled and the lowest empty state are means over any states that are degenerate with them. Those within 0.3 eV can differ, since a flatter band nearby can outweigh that state.", "The rest of the states lies in shells that aren't named, such as most elements' outer s, or in no orbital, as between the atoms. Most metals' empty p shells aren't projected on, so their neighbours' counts and shares take in part of that weight.", "These states are calculated without spin–orbit coupling, which would split In 5p, Se 4p and Te 5p.", "The remaining notes are on the crystal's structure and ground state.", "The gap in r²SCAN+rVV10 is typically 20 to 30% too narrow, by our tests.", "With spin–orbit coupling a gap in r²SCAN+rVV10 is usually too narrow, so it needn't be nearer the real one than the gap without."], "values": {"filled_shells": {"In 5s": {"electrons_per_atom": 1.1, "centre_eV": -5.48, "lower_mark_eV": -11.3, "upper_mark_eV": -3.8}, "In 5p": {"electrons_per_atom": 1.6, "centre_eV": null, "lower_mark_eV": null, "upper_mark_eV": -1.2}, "Te 5s": {"electrons_per_atom": 1.7, "centre_eV": -10.15, "lower_mark_eV": -10.6, "upper_mark_eV": -7.4}, "Te 5p": {"electrons_per_atom": 4.6, "centre_eV": -1.44, "lower_mark_eV": -3.8, "upper_mark_eV": -0.3}, "Se 4p": {"electrons_per_atom": 4.8, "centre_eV": -1.85, "lower_mark_eV": -4.1, "upper_mark_eV": -0.6}}, "shares_within_0.3_eV_of_the_valence_band_top_percent": {"Te 5p": 67, "Se 4p": 28, "In 5p": 2, "Te 5s": 1, "the rest": 2}, "shares_within_0.3_eV_of_the_conduction_band_bottom_percent": {"In 5s": 27, "Se 4p": 17, "Te 5p": 14, "Te 5s": 7, "In 5p": 4, "the rest": 31}, "shares_of_the_highest_filled_state_percent": {"Te 5p": 59, "Se 4p": 37, "In 5p": 1, "the rest": 2}, "shares_of_the_lowest_empty_state_percent": {"In 5s": 27, "Se 4p": 14, "Te 5p": 11, "Te 5s": 9, "In 5p": 3, "the rest": 36}}, "structure": {"cell": {"a": 6.11, "b": 6.318, "c": 12.053}, "sites": [["Li", "4c", 0, 0.25, 0.1033], ["In", "4c", 0, 0.25, 0.622], ["Te", "4a", 0.7751, 0, 0.25], ["Se", "4b", 0.25, 0.9927, 0]], "relaxed_in": "r²SCAN+rVV10", "starting_structure": "a calculated one, made by putting other elements into a structure from the Materials Project or the Crystallography Open Database and relaxing it with the learned potential PET-OMat"}, "ground_state": {"method": "r²SCAN+rVV10", "program": "our DFT code", "energy_above_hull_meV_per_atom": 10, "magnetic_order": "none"}, "notes_on_the_results": {"notes": ["Part of In 5p lies far down, among the s bands, which pull its lower mark down to −11.4 eV, and can pull its centre too, which comes out at −4.13 eV, so neither is given as a value."]}, "run_times": {"this_property": ["Our DFT code, r²SCAN+rVV10 single point with density of states (8 atoms, 5×5×5 k-mesh, 10×10×10 k-mesh for the density of states): 36 s on 16 vCPUs (Intel Xeon)."]}}